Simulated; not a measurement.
{"formula": "Zr3Si0.25As0.75", "space_group": "P4_2/n", "property": "random alloy", "of": {"alloy": "Zr3Si1-xAsx", "x": 0.75}, "method": {"name": "r²SCAN on a special quasirandom cell of 64 atoms, at 0 K and without the entropy of mixing", "program": "The DFT code, and icet 4.0 for the arrangement", "known_error": "We have no test on such alloys, and in our tests on eight alloys of two metals, the mixing energy missed the measured or fitted one by 17 meV per atom on average, and by 48 in Cu–Au."}, "notes": ["Neither end member was found to have moments, and the cell was calculated without spin.", "The cell holds only 4 Si atoms, so it is a rough stand-in for a random alloy.", "The distances are means over each shared site's 9 nearest atoms."], "values": {"mixing_energy_meV_per_atom": -4.2, "interaction_parameter_eV_per_shared_site": -0.09, "formation_energy_eV_per_atom": -0.779, "density_g_per_cm3": 6.74, "volume_Å3_per_atom": 20.74, "volume_above_vegards_law_percent": 0.0, "mean_nearest_neighbour_distances_Å": {"Zr–Si": 2.81, "Zr–As": 2.83}}, "structure": {"origin_choice": 2, "cell": {"a": 11.021, "c": 5.464}, "sites": [["Zr", "8g", 0.0344, 0.5691, 0.2398], ["Zr", "8g", 0.111, 0.2233, 0.032], ["Zr", "8g", 0.1437, 0.6672, 0.7138], [{"Si": 0.25, "As": 0.75}, "8g", 0.0443, 0.209, 0.5383]], "relaxed_in": "r²SCAN", "starting_structure": "one between the relaxed Zr3Si and Zr3As, both begun in the structure of Zr3Si, which is a calculated one from the Materials Project"}, "ground_state": {"method": "r²SCAN", "program": "dft", "energy_above_hull_meV_per_atom": 2}, "notes_on_the_results": {"notes": ["Among measured and predicted phases the hull is of Zr3As (P4_2/n), Zr2Si (I4/mcm) and Zr, and lies 6 meV per atom below the end members in this structure, from which the mixing energy is taken.", "The mixing energy takes the end members on the cell's own k-points, and would be −4.3 meV per atom with them on their usual meshes. In our tests on small cells of metals, the k-points left errors of up to 4 meV per atom in the mixing energy.", "The structure is the supercell's average, in Zr3Si's symmetry, and the atoms lie up to 0.04 Å from its sites. A learned potential took the relaxation's first steps, and DFT finished it.", "The formation energy is relative to ω-Zr (lower in r²SCAN than its usual form), black As (not its usual form) and diamond Si."]}, "run_times": {"this_property": ["The learned potential PET-MAD, first guess at the structure, which DFT may not use, 2 runs (32 atoms): 17 to 18 s each on 4 vCPUs (AMD EPYC).", "r²SCAN single point, 15 runs: from 19 s (32 atoms, 72 k-points, light settings) to 4.3 min (32 atoms, 72 k-points, spin-polarised, light settings) on 4 vCPUs, summing to 31 min.", "r²SCAN single point, 7 runs (32 atoms, 72 k-points, spin-polarised, light settings): 19 to 88 s each on 16 vCPUs, summing to 5.1 min.", "r²SCAN single point, 3 runs (32 atoms, 72 k-points, spin-polarised, light settings): 4 s each on one H100 GPU, summing to 12 s.", "r²SCAN relaxation (32 atoms, 72 k-points, 6 steps): 19 s on 16 vCPUs (AMD EPYC).", "r²SCAN single point with band energies (32 atoms, 72 k-points, bands at 71 k-points): 84 s on 4 vCPUs (AMD EPYC 9R45).", "r²SCAN single point (32 atoms, 12 k-points, spin-polarised): 48 s on 4 vCPUs (AMD EPYC).", "r²SCAN single point, 19 runs: from 12 s (32 atoms, 72 k-points, light settings) to 6.2 min (64 atoms, 72 k-points) on 16 vCPUs, summing to 15 min.", "r²SCAN relaxation, 2 runs: 22 s (32 atoms, 72 k-points, 6 steps) and 3.7 min (64 atoms, 36 k-points, 4 steps) on 16 vCPUs (AMD EPYC).", "r²SCAN single point with band energies (32 atoms, 72 k-points, bands at 71 k-points): 38 s on 16 vCPUs (AMD EPYC).", "The learned potential PET-MAD, relaxations of the shaken end members, with the choice of their supercell (64 atoms): 46 s on 4 vCPUs (AMD EPYC).", "icet and the learned potential PET-MAD, search for a special quasirandom structure, and its relaxation to start DFT from (64 atoms): 49 s on 4 vCPUs (AMD EPYC).", "Together these used 9.2 vCPU-hours and 12 s of an H100.", "Its runs, timed or not, include those on its pure end members."]}}